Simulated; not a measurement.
{"formula": "Ti4O5", "space_group": "I4/m", "property": "lattice thermal conductivity", "of": {"temperature_K": 600}, "method": {"name": "the phonons' Boltzmann equation with three-phonon, four-phonon and isotope scattering but none by spins, and wave-like tunnelling between branches, on forces from r²SCAN+U", "program": "The DFT code, phono3py 4.13 and FourPhonon 1.3, with our own scripts for the force constants", "known_error": "Our test against measurement left out runs that failed such a check."}, "notes": ["Wavevectors q are in the reciprocal axes of the conventional cell.", "The remaining notes are on the crystal's structure and ground state.", "r²SCAN+U can choose the wrong magnetic order, or give one to a crystal that really has none.", "A U can give moments to a compound with one d electron that really has none, as it does the metal SrVO₃, and VO₂, whose ions really pair."], "caution": "Some of these results are doubtful; see the notes after them.", "values": {"conductivity_W_per_m_K": null}, "structure": {"cell": {"a": 6.704, "c": 4.228}, "sites": [["Ti", "8h", 0.1054, 0.2852, 0], ["O", "2a", 0, 0, 0], ["O", "8h", 0.187, 0.59, 0]], "relaxed_in": "r²SCAN+U (U = 1.4 eV on Ti)", "starting_structure": "a calculated one from the Materials Project"}, "ground_state": {"method": "r²SCAN+U", "program": "dft", "energy_above_hull_meV_per_atom": 10, "magnetic_order": "antiferromagnetic"}, "notes_on_the_results": {"notes": ["The conductivity isn't settled, since the fitted force constants miss the cubic forces by 30.1%, where the limit is 25%. That is a failure of the fit, which in a magnet or a metal can come of the electrons changing their state as the atoms move.", "The solution itself came to 7.79 W/(m K), as a mean over directions. That and the figures below may be far off, and count as no values. The force constants were fitted to the forces in 132 randomly displaced supercells, with Born charges found by perturbation theory with PBEsol+U, on the crystal as relaxed in that.", "By direction, the solution came to 7.19 W/(m K) in the plane of a and b, and 8.98 along c.", "The forces are those of the antiferromagnetic state that was calculated, at 0 K. Its spins or orbitals then have less symmetry than the crystal, so the fit averages the force constants over their domains, and misses the harmonic forces by 6.7%. Heat that the spins carry is left out, and so is their scattering of phonons. That scattering would lower the lattice's part, above all where the spins are disordered. In our test at 300 K, MnF₂, MnO and MnTe, and NiO and Fe₂O₃ with a U, came out at 0.7 to 1.4 times their measured conductivities, but Cr₂O₃ at 3.4 times.", "The heat capacity is 3.67 MJ/(m³ K). In displacements as large as classical thermal motion's, the cubic forces are 24% of the harmonic ones. The strongest bonds set that figure, which says little of a loosely held atom. Over all the modes, most of which carry little heat, the phonons' widths are on average 2.4% of their frequencies. Four-phonon collisions make 7% of the scattering of those that carry the heat.", "Half of the heat is carried by phonons below 112 cm⁻¹, and nine tenths below 241, in a spectrum that reaches 647. Half is carried by free paths of over 17 nm, in modes that hold 1.5% of the heat capacity. Half is carried by phonons that are faster than 3.9 km/s, and half by those that live longer than 3.5 ps. These medians follow whichever modes still carry the heat, so more scattering can raise them.", "By frequency, in steps of 50 cm⁻¹ from zero, the shares of the heat are 17, 28, 27, 12, 9 and 4%, with 5% above 300. By branch, counted from the lowest at each wavevector, the first 6 carry 34, 25, 20, 2, 2 and 4%, and the other 21 together 13%.", "These are the 8 modes with the largest shares of the heat on this mesh of 1,078 wavevectors, each with its number of equivalent wavevectors, its frequency, speed and lifetime, and their joint share: branch 1 at q = (1/7, 0, 0), ×4, 25 cm⁻¹, 3.5 km/s, 82 ps, 4.1%; branch 2 at q = (1/7, 0, 0), ×4, 32 cm⁻¹, 6.1 km/s, 22 ps, 3.2%; branch 3 at q = (1/7, 0, 1/11), ×8, 78 cm⁻¹, 7.9 km/s, 6.7 ps, 2.9%; branch 1 at q = (1/7, 0, 1/11), ×8, 42 cm⁻¹, 5.0 km/s, 15 ps, 2.6%; branch 3 at q = (1/7, 1/7, 1/11), ×8, 95 cm⁻¹, 7.6 km/s, 6.3 ps, 2.3%; branch 1 at q = (1/7, 1/7, 0), ×4, 36 cm⁻¹, 3.6 km/s, 46 ps, 2.0%; branch 1 at q = (0, 0, 1/11), ×2, 28 cm⁻¹, 3.8 km/s, 46 ps, 1.3%; branch 2 at q = (0, 0, 1/11), ×2, 28 cm⁻¹, 3.8 km/s, 46 ps, 1.3%. The modes nearest Γ also stand for the longer waves that the mesh misses, so their shares, and those of the lowest frequencies, depend on the mesh.", "It would be 8% higher without four-phonon scattering, 1% higher with one isotope of each element, and 1% higher by relaxation times. Tunnelling between modes gives 6% of it, or 0.49 W/(m K), which is left out of the shares of the heat above. Tunnelling isn't calculated again for any figure in grains, with one isotope or without four-phonon scattering. Our own correction for the longest sound waves, which phono3py's mesh samples poorly, gives 10% of the conductivity. In grains of 100 nm, whose walls scatter every phonon, it is 6.13 W/(m K), or 79% as much.", "A separate calculation of its harmonic spectrum, by frozen waves, found no imaginary mode at its own wavevectors.", "The remaining notes are on the crystal's structure and ground state.", "The lowest calculated mixture of competing phases rests on the fitted energy of Ti, with which that metal's compounds are usually off by 0.1 eV for each of its atoms, and seldom by over 0.3. Alloys and other metal-rich compounds of Ti are left out in r²SCAN+U, and one of them might lower the mixture.", "In its magnetic order, a distortion strains the crystal by up to 1.7% and shifts atoms by up to 0.03 Å, which is averaged out in the structure that is given."]}, "run_times": {"this_property": ["Drawing of randomly displaced supercells: 2 s on 4 vCPUs (AMD EPYC).", "r²SCAN+U single point, 128 runs (spin-polarised): from 11 s (27 atoms, 24 k-points) to 1.7 min (45 atoms, 50 k-points) on 16 vCPUs, summing to 58 min.", "r²SCAN+U single point, 8 runs (27 atoms, spin-polarised): from 38 s (16 k-points) to 53 s (18 k-points) on 4 vCPUs (AMD EPYC), summing to 5.8 min.", "PBEsol+U single point, 5 runs (9 atoms, spin-polarised): from 8 s (48 k-points, light settings) to 33 s (384 k-points) on 4 vCPUs (AMD EPYC), summing to 73 s.", "PBEsol+U search for the lowest filling of the orbitals, 2 runs (9 atoms, 36 k-points, spin-polarised, light settings): 7 to 19 s each on 4 vCPUs (AMD EPYC).", "PBEsol+U relaxation (9 atoms, 96 k-points, spin-polarised, 12 steps): 37 s on 4 vCPUs (AMD EPYC).", "PBEsol+U single point with band energies (9 atoms, 384 k-points, bands at 186 k-points, spin-polarised): 33 s on 16 vCPUs (Intel Xeon).", "PBEsol+U single point with band energies (9 atoms, 384 k-points, bands at 51 k-points, spin-polarised): 26 s on 4 vCPUs (AMD EPYC).", "PBEsol+U DFPT permittivity and Born charges with their ground state (9 atoms, 160 k-points, 640-point k-mesh for the field's response in a reduced basis, spin-polarised): 2.4 min on 16 vCPUs (AMD EPYC).", "phono3py and FourPhonon, phonon Boltzmann transport with three-phonon scattering and randomly sampled four-phonon processes, after a fit of force constants to given forces (9 atoms, 1,078 three-phonon q-points): 3.0 min on 16 vCPUs (Intel Xeon).", "Together these used 18 vCPU-hours."]}}